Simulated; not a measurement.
{"formula": "Y5As4Se", "space_group": "Immm", "property": "orbital make-up of the electronic states", "method": {"name": "r²SCAN, with Löwdin's projections of the states", "program": "our DFT code", "known_error": "In our tests on 61 crystals, our DFT code and VASP agreed within 0.05 eV on a centre and 1 point on a share nine times in ten, but another choice of orbitals often changes a share by 10 to 60% of itself, and typically moves a centre by 0.1 eV, or by 0.3 for an early metal's d and 0.7 for a metal's p."}, "notes": ["Our DFT code projects the states on free atoms' orbitals, made orthogonal by Löwdin's method, and our own script averages over energy, so counts and shares are approximate.", "A shell's centre is the mean energy of the middle 80% of its filled states, over all its element's atoms, and its marks are the means around their 10% and 90% points. Its count includes its share of the bonds, so a formally empty shell has one too.", "Energies are from the Fermi level, and states are counted down to −17 eV. A shell may have gaps between its marks, so its centre is a mean and needn't be a level. Weight in a distant band can pull a mark far out, and the centre too.", "Densities of states are of both spins, and are converged to about 5%, except beside narrow peaks and in dips. Those at the Fermi level are averaged over about 0.1 eV, so beside a steep edge they take in its tail.", "The rest of the states lies in shells that aren't named, such as most elements' outer s, or in no orbital, as between the atoms. Most metals' empty p shells aren't projected on, so their neighbours' counts and shares take in part of that weight.", "The d shell of Y is wide enough to take in part of the neighbours' states, so its weight in the filled states and at the Fermi level can be too high.", "These states are calculated without spin–orbit coupling, which would split Se 4p."], "structure": {"cell": {"a": 4.111, "b": 5.802, "c": 20.568}, "sites": [["Y", "2a", 0, 0, 0], ["Y", "4i", 0, 0, 0.1997], ["Y", "4i", 0, 0, 0.3952], ["As", "4j", 0.5, 0, 0.0988], ["As", "4j", 0.5, 0, 0.2998], ["Se", "2d", 0.5, 0, 0.5]], "relaxed_in": "r²SCAN", "starting_structure": "a calculated one from the Alexandria database"}, "values": {"filled_shells": {"Y 4d": {"electrons_per_atom": 2.0, "centre_eV": null, "lower_mark_eV": null, "upper_mark_eV": -1.3}, "As 4s": {"electrons_per_atom": 1.5, "centre_eV": -11.07, "lower_mark_eV": -11.5, "upper_mark_eV": -10.6}, "As 4p": {"electrons_per_atom": 4.0, "centre_eV": -2.98, "lower_mark_eV": -4.3, "upper_mark_eV": -2.0}, "Se 4p": {"electrons_per_atom": 4.7, "centre_eV": -4.72, "lower_mark_eV": -5.5, "upper_mark_eV": -3.2}}, "states_at_the_fermi_level_per_eV_per_atom": 0.19, "mean_states_per_eV_per_atom_in_ranges_from_the_fermi_level": {"−1.5 to 0 eV": 0.096, "−0.3 to 0 eV": 0.16, "0 to 0.3 eV": 0.21, "0 to 1.5 eV": 0.39}, "shares_at_the_fermi_level_percent": {"Y 4d": 82, "As 4p": 12, "Se 4p": 2, "the rest": 4}, "states_at_the_fermi_level_per_eV_per_atom_of_its_element": {"Y 4d": 0.3, "As 4s": 0.001, "As 4p": 0.056, "Se 4p": 0.036}}, "ground_state": {"method": "r²SCAN", "program": "our DFT code", "energy_above_hull_meV_per_atom": 3, "magnetic_order": "none"}, "notes_on_the_results": {"notes": ["Part of Y 4d lies far down, among the s bands, which pull its lower mark down to −9.5 eV, and can pull its centre too, which comes out at −3.57 eV, so neither is given as a value.", "Within 1.5 eV of the Fermi level the density of states, per eV and atom and averaged over about 0.1 eV, is highest (0.64) at the upper end of that range. Within 1.5 eV of the Fermi level it is lowest (0.038) at −1.00 eV."]}, "run_times": {"this_property": ["Our DFT code, r²SCAN single point with density of states (10 atoms, 9×9×9 k-mesh, 16×16×16 k-mesh for the density of states): 83 s on 16 vCPUs (AMD EPYC)."]}}